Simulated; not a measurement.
{"formula": "BaBS3", "space_group": "P1", "property": "surface energy and band edges", "of": {"face": "(1 1 1)", "terminations": ["half a plane of Ba, with 2 S at 1.00 Å beneath it as cut", "half a plane of Ba, with S at 0.72 Å beneath it as cut"]}, "method": {"name": "r²SCAN+rVV10 on a slab", "program": "dft"}, "notes": ["The cut leaves half of one plane on each side, and a face that ends in a whole plane can have very different values.", "The cut breaks 11.7 Ba–S (3.05 to 3.64 Å) bonds per nm², for the two new faces together.", "The slab's two sides differ, so its energy and stress are their means, and any pair of numbers is in the order of the terminations.", "The slab is bare and stoichiometric. A learned potential (PET-OMat) chose its cut.", "The remaining notes are on the crystal's structure and ground state.", "The gap in r²SCAN+rVV10 is typically 20 to 30% too narrow, by our tests."], "caution": "Some of these results are doubtful; see the notes after them.", "structure": {"cell": {"a": 4.38, "b": 6.617, "c": 9.372, "alpha": 70.56, "beta": 78.41, "gamma": 89.7}, "sites": [["Ba", "1a", 0, 0, 0], ["Ba", "1a", 0.2081, 0.6814, 0.5655], ["B", "1a", 0.2783, 0.3272, 0.232], ["B", "1a", 0.5497, 0.592, 0.8777], ["S", "1a", 0.3848, 0.5874, 0.0752], ["S", "1a", 0.42, 0.0743, 0.2376], ["S", "1a", 0.5927, 0.3672, 0.8095], ["S", "1a", 0.638, 0.8687, 0.751], ["S", "1a", 0.8134, 0.6377, 0.3421], ["S", "1a", 0.9913, 0.3358, 0.3994]], "relaxed_in": "r²SCAN+rVV10", "starting_structure": "a calculated one from the Alexandria database", "slab": {"atoms": 100, "thickness_A": 18.3, "surface_cell": {"a": 9.51, "b": 14.68, "gamma": 78.6}}}, "values": {"mean_surface_energy_J_per_m2": null, "ionisation_energy_eV": null, "electron_affinity_eV": null}, "ground_state": {"method": "r²SCAN+rVV10", "program": "dft", "energy_above_hull_meV_per_atom": 55, "magnetic_order": "none"}, "notes_on_the_results": {"notes": ["As cut, the slab has an electric field inside, from a polar cut or from charge that passes between its sides, and it wasn't relaxed. Another termination of this face needn't have one. Such a field tilts a slab's levels, and makes its energy depend on its thickness. So its figures are unreliable, and none is given as a value."], "on_the_method": {"known_error": "None applies, since it gives no value."}}, "run_times": {"this_property": ["The learned potential PET-OMat, first guess at the structure, which DFT may not use (10 atoms): 10 s on 4 vCPUs (Intel Xeon).", "The learned potential PET-OMat, screening and relaxations of candidate slabs, 6 runs (at most 128 atoms): from 63 s (1 face) to 7.0 min (15 faces) on 16 vCPUs, summing to 14 min.", "r²SCAN+rVV10 single point, 25 runs: from 11 s (20 atoms, 48 k-points) to 11 min (120 atoms, 24 k-points, cell with vacuum) on 16 vCPUs, summing to 52 min.", "r²SCAN+rVV10 single point, 5 runs (10 atoms): from 7 s to 18 s (both of those: 72 k-points) on 4 vCPUs, summing to 67 s.", "r²SCAN+rVV10 single point with band energies (10 atoms, 36 k-points, bands at 1 k-point): 12 s on 4 vCPUs (Intel Xeon).", "HSE06 single point with band energies (10 atoms, 36 k-points, bands at 3 k-points): 27 s on 16 vCPUs (Intel Xeon).", "Together these used 18 vCPU-hours.", "These runs were for 9 cuts of its faces together."]}}